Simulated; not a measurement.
{"formula": "Si3As4", "space_group": "P-43m", "property": "lattice thermal conductivity", "of": {"temperature_K": 600}, "method": {"name": "the phonons' Boltzmann equation with three-phonon, four-phonon and isotope scattering, and wave-like tunnelling between branches, on forces from r²SCAN", "program": "The DFT code, phono3py 4.13 and FourPhonon 1.3, with our own scripts for the force constants", "known_error": "In our test of r²SCAN near 300 K on 44 crystals that are bonded in three dimensions, it lay typically 13% above single crystals' measured values and 50% above polycrystals', and one in ten was off by a factor of 2."}, "notes": ["The conductivity is a mean over directions, for the perfect lattice as it is at 0 K, whether or not that survives to this temperature.", "The force constants were fitted to the forces in 84 randomly displaced supercells, with Born charges found by perturbation theory with r²SCAN.", "The strongest bonds set the cubic forces' share, which says little of a loosely held atom.", "The carriers' medians are weighted by the heat that each mode carries, and that of the free path needn't be the product of the other two. These medians follow whichever modes still carry the heat, so more scattering can raise them.", "Branches are counted from the lowest at each wavevector.", "The phonons' mesh has 1,331 wavevectors, and a listed mode's share of the heat is that of all its equivalent wavevectors together. The modes nearest Γ also stand for the longer waves that the mesh misses, so their shares, and those of the lowest frequencies, depend on the mesh.", "Tunnelling between branches is in the conductivity, and is left out of the shares of the heat and of the medians.", "The grains' walls are taken to scatter every phonon.", "Wavevectors q are in the reciprocal axes of the conventional cell."], "structure": {"cell": {"a": 5.328}, "sites": [["Si", "3c", 0, 0.5, 0.5], ["As", "4e", 0.224, 0.224, 0.224]], "relaxed_in": "r²SCAN", "starting_structure": "a calculated one from the Materials Project"}, "values": {"conductivity_W_per_m_K": 9.6, "isotopically_pure_conductivity_W_per_m_K": 9.6, "conductivity_in_100_nm_grains_W_per_m_K": 6.2, "frequency_below_which_heat_is_carried_in_100_nm_grains_cm-1": {"50%": 81, "90%": 166}, "percent_of_heat_by_the_lowest_three_branches_in_100_nm_grains": 61, "lattice_thermal_diffusivity_mm2_per_s": 5.2, "isochoric_heat_capacity_MJ_per_m3_K": 1.86, "heat_carriers": {"median_free_path_nm": 44, "median_speed_km_per_s": 2.5, "median_lifetime_ps": 15, "percent_of_heat_capacity_that_carries_half_the_heat": 2.4}, "frequency_below_which_heat_is_carried_cm-1": {"50%": 69, "90%": 143}, "percent_of_heat_by_frequency_cm-1": {"0 to 40": 19, "40 to 60": 20, "60 to 80": 22, "80 to 100": 13, "100 to 120": 9, "120 to 140": 6, "140 to 160": 4, "160 to 180": 1, "180 to 200": 1, "over 200": 5}, "percent_of_heat_by_branch": {"1": 23, "2": 23, "3": 26, "4": 3, "5": 4, "6": 4, "7 to 21": 17}, "modes_that_carry_the_most_heat": [{"branch": 3, "at": "q = (1/11, 0, 0)", "equivalent_wavevectors": 6, "frequency_cm-1": 29, "speed_km_per_s": 5.0, "lifetime_ps": 94, "percent_of_heat": 5.6}, {"branch": 3, "at": "q = (1/11, 1/11, 0)", "equivalent_wavevectors": 12, "frequency_cm-1": 44, "speed_km_per_s": 5.1, "lifetime_ps": 29, "percent_of_heat": 3.1}, {"branch": 1, "at": "q = (1/11, 1/11, 0)", "equivalent_wavevectors": 12, "frequency_cm-1": 22, "speed_km_per_s": 2.7, "lifetime_ps": 97, "percent_of_heat": 2.9}, {"branch": 3, "at": "q = (2/11, 1/11, 0)", "equivalent_wavevectors": 24, "frequency_cm-1": 65, "speed_km_per_s": 4.4, "lifetime_ps": 22, "percent_of_heat": 2.8}, {"branch": 2, "at": "q = (1/11, 0, 0)", "equivalent_wavevectors": 6, "frequency_cm-1": 20, "speed_km_per_s": 3.5, "lifetime_ps": 89, "percent_of_heat": 2.6}, {"branch": 1, "at": "q = (1/11, 0, 0)", "equivalent_wavevectors": 6, "frequency_cm-1": 20, "speed_km_per_s": 3.5, "lifetime_ps": 89, "percent_of_heat": 2.6}, {"branch": 1, "at": "q = (2/11, 1/11, 0)", "equivalent_wavevectors": 24, "frequency_cm-1": 38, "speed_km_per_s": 3.1, "lifetime_ps": 30, "percent_of_heat": 1.9}, {"branch": 3, "at": "q = (2/11, 1/11, 1/11)", "equivalent_wavevectors": 24, "frequency_cm-1": 73, "speed_km_per_s": 4.5, "lifetime_ps": 14, "percent_of_heat": 1.8}], "heat_capacity_weighted_anharmonic_linewidth_percent_of_frequency": 1.0, "cubic_forces_at_classical_thermal_displacements_percent_of_harmonic": 22, "four_phonon_percent_of_heat_carrying_phonons_scattering": 10, "tunnelling_percent_of_conductivity": 2}, "ground_state": {"method": "r²SCAN", "program": "dft", "energy_above_hull_meV_per_atom": 68, "magnetic_order": "none"}, "notes_on_the_results": {"notes": ["The conductivity would be 12% higher without four-phonon scattering, and 2% lower in the relaxation-time approximation.", "Our own correction for the longest sound waves, which phono3py's mesh samples poorly, gives 9% of the conductivity.", "By the fitted force constants, the lowest optical mode at Γ is 104 cm⁻¹, with 79% of its kinetic energy on As and 21% on Si; and the lowest mode of the waves that double the cell, at R, is 54 cm⁻¹, with 79% of its kinetic energy on As and 21% on Si. A mode can be low because its atoms are heavy, so these shares needn't show which atom is held most loosely.", "A separate calculation of its harmonic spectrum, by frozen waves, found no imaginary mode at its own wavevectors.", "The remaining notes are on the crystal's structure and ground state.", "At its size, the gap in r²SCAN is typically 20 to 40% too narrow, by our tests, and can be under half the real one."]}, "run_times": {"this_property": ["Drawing of randomly displaced supercells: 1 s on 4 vCPUs (AMD EPYC).", "r²SCAN single point, 32 runs: from 8 s (35 atoms, 12 k-points) to 14 s (35 atoms, 18 k-points) on 16 vCPUs (AMD EPYC), summing to 5.6 min.", "r²SCAN single point, 56 runs: from 10 s (21 atoms, 9 k-points) to 26 s (35 atoms, 9 k-points) on 4 vCPUs (AMD EPYC), summing to 17 min.", "r²SCAN DFPT permittivity and Born charges with their ground state (7 atoms, 256 k-points, 2,048-point k-mesh for the density and further k-points of its own for the field's response): 73 s on 4 vCPUs (Intel Xeon Platinum 8488C).", "phono3py and FourPhonon, phonon Boltzmann transport with three-phonon scattering and randomly sampled four-phonon processes, after a fit of force constants to given forces (7 atoms, 1,331 three-phonon q-points): 65 s on 16 vCPUs (AMD EPYC).", "Together these used 3.0 vCPU-hours."]}}